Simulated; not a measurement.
{"formula": "Li2La2Ti3O10", "space_group": "I4/mmm", "property": "relaxed structure and formation energy", "method": {"name": "r²SCAN", "program": "dft", "known_error": "On oxides and halides in our tests, it missed measured formation enthalpies by 0.07 eV per atom and volumes by 1% on average. Its competing phases and elements may have used any of our builds. Put on one zero, their energies agreed within 0.13 meV per atom in nine of ten, but about one magnetic run in fifty ended in another state."}, "notes": ["The hull is built from a list of measured and predicted phases of these elements, in the same method. Most of those were relaxed by a learned potential and then loosely by DFT, which in a few left the potential's cell as it was.", "In our tests the cohesive energies of 22 transition metals missed by 0.4 eV per atom on average, and a compound carries its elements' errors in proportion.", "A label such as Ti1 counts that element's sites, in the structure's order.", "The formation energy is relative to bcc Li, double hcp La, ω-Ti (lower in r²SCAN than its usual form) and O₂ molecules.", "Our list of phases has no other structure of this formula, so none was compared.", "The gap in r²SCAN is typically 20 to 30% too narrow, by our tests."], "caution": "Some of these results are doubtful; see the notes after them.", "structure": {"cell": {"a": 3.851, "c": 26.351}, "sites": [["Li", "4d", 0, 0.5, 0.25], ["La", "4e", 0, 0, 0.4183], ["Ti", "2a", 0, 0, 0], ["Ti", "4e", 0, 0, 0.1591], ["O", "4c", 0, 0.5, 0], ["O", "4e", 0, 0, 0.0731], ["O", "4e", 0, 0, 0.2261], ["O", "8g", 0, 0.5, 0.144]], "relaxed_in": "r²SCAN", "before_relaxation": {"source": "a calculated one from the Materials Project", "space_group": "I4/mmm", "cell": {"a": 3.877, "c": 26.758}, "sites": [["Li", "4d", 0, 0.5, 0.25], ["La", "4e", 0, 0, 0.4188], ["Ti", "2a", 0, 0, 0], ["Ti", "4e", 0, 0, 0.1577], ["O", "4c", 0, 0.5, 0], ["O", "4e", 0, 0, 0.0726], ["O", "4e", 0, 0, 0.2245], ["O", "8g", 0, 0.5, 0.1425]]}}, "values": {"formation_energy_eV_per_atom": -3.353, "energy_above_hull_meV_per_atom": 15, "cohesive_energy_eV_per_atom": 6.5, "band_gap_eV": 2.57, "gap_is_direct": false, "least_direct_gap_eV": 2.7, "density_g_per_cm3": 5.06, "volume_Å3_per_atom": 11.5, "magnetic_order": "none", "dimensions_of_bonding": 3, "is_polar": false, "nearest_neighbours_Å": {"Ti–O": 1.77, "Li–O": 2.03, "La–O": 2.53}, "neighbours": {"Li": "6 O (4 at 2.03 and 2 at 2.79 Å) and 4 Li at 2.72 Å", "La": "12 O (4 at 2.53, 4 at 2.73 and 4 at 2.89 Å) [LaO₁₂ cuboctahedron]", "Ti1": "6 O at 1.93 Å [TiO₆ octahedron]", "Ti2": "6 O (1 at 1.77, 4 at 1.97 and 1 at 2.27 Å) [TiO₆ octahedron, uneven bonds, angles 78 to 102°]", "O1": "2 Ti at 1.93 Å (180° apart) and 4 La at 2.89 Å", "O2": "2 Ti at 1.93 and 2.27 Å (180° apart) and 4 La at 2.73 Å", "O3": "1 Ti at 1.77 Å and 4 Li at 2.03 Å", "O4": "2 Ti at 1.97 Å (157° apart), 2 La at 2.53 Å and 1 Li at 2.79 Å"}, "shortest_distances_of_other_pairs_Å": {"Li–Ti": 3.07, "La–Ti": 3.4, "La–La": 3.85, "Ti–Ti": 3.85}, "lowest_mixture_of_other_formulas": [{"formula": "La2Ti2O7", "space_group": "P2_1", "share_of_atoms": 0.647, "formation_energy_eV_per_atom": -3.639, "structure_is_from": "the Materials Project"}, {"formula": "Li2TiO3", "space_group": "C2/c", "share_of_atoms": 0.353, "formation_energy_eV_per_atom": -2.871, "structure_is_from": "the Materials Project"}], "energy_above_that_mixture_meV_per_atom": 15}, "measured": ["Measured: band gap 3.64 eV (powder)."], "notes_on_the_results": {"notes": ["A learned potential took the relaxation's first steps, and DFT finished it. Its relaxation looked for no distortion of lower symmetry, except any that an order of spins or orbitals brings. A separate calculation of its harmonic phonons, in the same method, gave an imaginary mode. That may mean that the crystal would distort at 0 K. These values are for the structure as given.", "Through its 6 O, Li shares edges with 4 Li and 4 Ti, and corners with 4 Li (Li–O–Li 144°) and 4 La. Through its 12 O, La shares faces with 5 La and 8 Ti, and corners with 4 Li and 8 La. Through its 6 O, Ti1 shares faces with 8 La, and corners with 6 Ti (Ti–O–Ti 180°). Through its 6 O, Ti2 shares faces with 4 La, edges with 4 Li, and corners with 5 Ti (Ti–O–Ti 157 to 180°).", "The relaxed crystal is itself among the listed phases, one from the Materials Project, and the Materials Project or the COD lists a sample in its space group.", "No moments survive from a start with parallel spins.", "The band gap is indirect, from the zone-boundary point k = (0.5, 0.5, 0) to Γ. The least direct gap lies at Γ. Here k is in the reciprocal axes of the conventional cell."]}, "run_times": {"relaxation_and_ground_state": ["r²SCAN single point, 2 runs (17 atoms): 11 s (49 k-points, spin-polarised) and 13 s (200 k-points) on 4 vCPUs (AMD EPYC).", "r²SCAN relaxation (17 atoms, 49 k-points, 8 steps): 17 s on 4 vCPUs (AMD EPYC).", "r²SCAN single point with band energies, 2 runs (17 atoms, 49 k-points): 10 s (bands at 11 k-points) and 14 s (bands at 44 k-points) on 4 vCPUs (AMD EPYC).", "Together these used 4.3 vCPU-minutes."]}}